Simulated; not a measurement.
{"formula": "Zn2InO2(PO4)", "space_group": "C2/c", "property": "electric field gradients and quadrupole couplings", "method": {"name": "r²SCAN", "program": "dft", "known_error": "In our tests on 74 crystals, 83 quadrupole couplings of various elements lay typically 10% from the measured ones, and within 25% four times in five, though small ones can be far off."}, "notes": ["The gradients are for atoms at rest. Vzz is the tensor's principal value of largest size. A coupling is the size of eQVzz/h, for the isotope's tabulated quadrupole moment Q (Stone, IAEA, INDC(NDS)-0833, 2021). A site's number counts its element's sites in the structure's order.", "Spin–orbit coupling is left out, which can move the gradients at and beside In. In our tests it moved some heavy elements' by next to nothing, and Bi's in Bi₂Se₃ by over half.", "The remaining notes are on the crystal's structure and ground state.", "The gap in r²SCAN is typically 20 to 30% too narrow, by our tests."], "caution": "Some of these results are doubtful; see the notes after them.", "structure": {"cell": {"a": 11.473, "b": 6.41, "c": 6.545, "beta": 105.05}, "sites": [["Zn", "8f", 0.2326, 0.0837, 0.1397], ["In", "4e", 0, 0.8083, 0.25], ["P", "4e", 0, 0.3308, 0.25], ["O", "8f", 0.039, 0.1817, 0.0942], ["O", "8f", 0.1018, 0.4732, 0.3688], ["O", "8f", 0.1861, 0.1319, 0.8147]], "relaxed_in": "r²SCAN", "starting_structure": "a calculated one from the Alexandria database"}, "values": {"sites": {"Zn": {"Vzz_1e21_V_per_m2": -7.07, "asymmetry": 0.38, "isotope": "67Zn", "quadrupole_coupling_size_MHz": 20.9, "highest_NQR_line_MHz": 6.09}, "In": {"Vzz_1e21_V_per_m2": 21.0, "asymmetry": 0.97, "isotope": "115In", "quadrupole_coupling_size_MHz": 391, "highest_NQR_line_MHz": 59.9}, "P": {"Vzz_1e21_V_per_m2": 1.03, "asymmetry": 0.32}, "O1": {"Vzz_1e21_V_per_m2": 8.44, "asymmetry": 0.45, "isotope": "17O", "quadrupole_coupling_size_MHz": 5.23, "highest_NQR_line_MHz": 1.51}, "O2": {"Vzz_1e21_V_per_m2": 8.31, "asymmetry": 0.26, "isotope": "17O", "quadrupole_coupling_size_MHz": 5.15, "highest_NQR_line_MHz": 1.52}, "O3": {"Vzz_1e21_V_per_m2": 2.3, "asymmetry": 0.69, "isotope": "17O", "quadrupole_coupling_size_MHz": 1.42, "highest_NQR_line_MHz": 0.396}}}, "ground_state": {"method": "r²SCAN", "program": "dft", "energy_above_hull_meV_per_atom": 36, "magnetic_order": "none"}, "notes_on_the_results": {"notes": ["By Löwdin's projections, In's p orbital along the axis of Vzz holds 0.33 electrons, and the two across it 0.41 each on average. These counts move charge from anions to cations, so they compare only between sites with like neighbours, and to about 0.03 electron. In our tests an imbalance of under 0.2 electron followed the gradient poorly.", "Where the asymmetry is near 1, Vzz's sign and axis say little."]}, "run_times": {"this_property": ["r²SCAN single point with electric field gradients (20 atoms, 180 k-points): 10 s on 16 vCPUs (AMD EPYC).", "r²SCAN single point (20 atoms, 180 k-points): 12 s on 16 vCPUs (AMD EPYC).", "Together these used 5.9 vCPU-minutes."]}}